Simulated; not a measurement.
{"formula": "PrScO3", "space_group": "Pnma", "property": "relaxed structure and ground state", "method": {"name": "r²SCAN+rVV10", "program": "our DFT code", "in_general": "The crystal is relaxed with density functional theory in our DFT code, a plane-wave PAW code, using r²SCAN+rVV10, with spin. That is r²SCAN, a meta-GGA functional, with the nonlocal rVV10 term for dispersion forces. DFT starts from a learned potential's guess (PET-MAD or PET-OMat) where that lies near the starting structure, and from the starting structure too where the guess goes far. A few collinear magnetic orders are tried wherever a moment survives, and the relaxation keeps the starting symmetry unless such an order lowers it. All this is at 0 K, for perfectly ordered crystals, without zero-point energy, spin–orbit coupling or a Hubbard U.", "caveats": ["Holding 4f in the core leaves false steps in formation energy. Beyond La's own error against measurement, our sesquioxides in plain r²SCAN are bound too weakly by 0.4 eV for each Pr, 0.25 for Nd and 0.1 for Sm, and too strongly by up to 0.1 for Tb to Er and 0.2 for Tm.", "The steps are smaller in alloys. The energy above competing phases mostly cancels these steps. A frozen 4f shell overstates the lanthanides' contraction. In our r²SCAN tests against measured cells, insulators' volumes were typically 2% too large with Pr or Nd and 1 to 2% too small with Dy to Tm, against 0.5% too large with Y, La or Lu.", "Our PAW files hold the 4f electrons of Pr in the core, as those of a trivalent ion, so its 4f moments and levels are left out unless a method treats that shell by name."]}, "notes": ["Pr is calculated as trivalent, with its 4f electrons held in the core, so their moment and levels are left out. Its PAW file is pslibrary's, regenerated by Quantum ESPRESSO 7.5's atomic code with an added f projector that was set by agreement with VASP.", "Holding 4f in the core leaves false steps in formation energy. Beyond La's own error against measurement, our sesquioxides in plain r²SCAN are bound too weakly by 0.4 eV for each Pr, 0.25 for Nd and 0.1 for Sm, and too strongly by up to 0.1 for Tb to Er and 0.2 for Tm. Gd's and Lu's, with 4f in the valence, are 0.15 and 0.2 too weak on that scale. The steps are smaller in alloys. The energy above competing phases mostly cancels these steps. A frozen 4f shell overstates the lanthanides' contraction. In our r²SCAN tests against measured cells, insulators' volumes were typically 2% too large with Pr or Nd and 1 to 2% too small with Dy to Tm, against 0.5% too large with Y, La or Lu."], "structure": {"cell": {"a": 5.795, "b": 8.029, "c": 5.605}, "sites": [["Pr", "4c", 0.0533, 0.25, 0.4859], ["Sc", "4a", 0, 0, 0], ["O", "4c", 0.4646, 0.25, 0.6024], ["O", "8d", 0.2023, 0.5544, 0.7014]], "relaxed_in": "r²SCAN+rVV10", "starting_structure": "a measured one from the Crystallography Open Database", "before_relaxation": {"space_group": "Pnma", "cell": {"a": 5.78, "b": 8.025, "c": 5.608}, "sites": [["Pr", "4c", 0.0507, 0.25, 0.4879], ["Sc", "4a", 0, 0, 0], ["O", "4c", 0.4605, 0.25, 0.6052], ["O", "8d", 0.1992, 0.5555, 0.6977]]}}, "values": {"volume_Å3_per_atom": 13.04, "density_g_per_cm3": 5.96, "formation_energy_eV_per_atom": -3.832, "band_gap_eV": 4.89, "least_direct_gap_eV": 4.89, "magnetic_order_without_4f_moments": "none"}, "measured": ["Measured at 298 K: a = 5.780 Å, b = 8.025 Å and c = 5.608 Å (Gesing et al., Zeitschrift für Kristallographie - New Crystal Structures 224, 365, 2009; COD 8103032). The relaxed volume is 0.3% larger. In the measured cell, the relaxed fractional coordinates put every atom within 0.03 Å of its measured place."], "notes_on_the_results": {"notes": ["Relaxed PrScO₃: space group Pnma, 20 atoms in the primitive cell, 13.04 Å³ per atom, 5.96 g/cm³", "Neighbours: Pr has 8 O at 2.36 to 2.86 Å [1 more O at 3.34 Å]. Sc has 6 O (2 at 2.09, 2 at 2.10 and 2 at 2.11 Å) [ScO₆ octahedron]. O1 has 2 Sc at 2.10 Å (146° apart) and 2 Pr at 2.36 and 2.47 Å. O2 has 2 Sc at 2.09 and 2.11 Å (148° apart) and 3 Pr (1 at 2.40, 1 at 2.65 and 1 at 2.86 Å). The shortest Pr–Sc distance is 3.28 Å and Pr–Pr 3.92 Å.", "Formation energy: −3.832 eV per atom, from double hcp Pr (space group P6_3/mmc), hcp Sc (space group P6_3/mmc, ferromagnetic in r²SCAN+rVV10, unlike the real metal; the moments lower it by about 40 meV per atom) and O₂ molecules.", "Magnetism: no moments survive from a start with parallel spins. Pr's 4f moment is left out, since its 4f electrons are held in the core.", "Band gap (r²SCAN+rVV10): 4.89 eV, direct, at Γ."]}, "run_times": {"this_calculation": ["Our DFT code, r²SCAN+rVV10 single point (20 atoms, 36 k-points, spin-polarised): 22 s on 4 vCPUs (Intel Xeon).", "Our DFT code, r²SCAN+rVV10 single point (20 atoms, 150 k-points): 6 s on 16 vCPUs (AMD EPYC).", "Our DFT code, r²SCAN+rVV10 relaxation (20 atoms, 36 k-points, 5 steps): 6 s on 16 vCPUs (AMD EPYC).", "Our DFT code, r²SCAN+rVV10 single point with band energies (20 atoms, 36 k-points, bands at 72 k-points): 10 s on 16 vCPUs (AMD EPYC).", "Our DFT code, r²SCAN+rVV10 single point with band energies, 2 runs (20 atoms, 36 k-points): 15 s (bands at 14 k-points) and 15 s (bands at 10 k-points) on 4 vCPUs (Intel Xeon).", "Together these used 9.3 vCPU-minutes."]}}